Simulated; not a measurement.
{"formula": "La5Rh4", "space_group": "Pnma", "property": "surface energy and work function", "of": {"face": "(1 0 0)", "termination": "Rh, with 2 La at 0.35 Å and 2 La at 1.47 Å beneath it as cut"}, "method": {"name": "r²SCAN on a slab", "program": "dft", "known_error": "In our r²SCAN tests, work functions were 0.2 eV too low on average and up to 0.7 (37 faces of 16 crystals), and five elements' mean surface energies within 21% of measurement; compounds' are untested."}, "notes": ["The surface stress is rough: in our test on one face of a metal, it went from 0.8 to 1.9 N/m with the mesh and the thickness.", "The cut isn't flat, but goes round some atoms.", "The slab is bare and stoichiometric. A learned potential (PET-OMat) chose its cut and starting positions, from which r²SCAN relaxed it, with its middle held. A reconstruction may have been missed, and no other thickness was tried."], "caution": "Some of these results are doubtful; see the notes after them.", "values": {"surface_energy_J_per_m2": 0.87, "work_function_eV": 2.67, "tensile_surface_stress_averaged_over_directions_N_per_m": 0.8, "outer_atoms_move_out_from_slab_middle_A": {"Rh": -0.28}}, "structure": {"cell": {"a": 7.585, "b": 15.257, "c": 7.737}, "sites": [["La", "4c", 0.1841, 0.25, 0.0277], ["La", "8d", 0.0156, 0.5896, 0.6825], ["La", "8d", 0.1629, 0.623, 0.1658], ["Rh", "4c", 0.0306, 0.25, 0.6117], ["Rh", "4c", 0.2879, 0.25, 0.3587], ["Rh", "8d", 0.1869, 0.0365, 0.9667]], "relaxed_in": "r²SCAN", "starting_structure": "a calculated one from the Materials Project", "slab": {"atoms": 72, "thickness_A": 15.2, "surface_cell": {"a": 7.74, "b": 15.26, "gamma": 90.0}}}, "ground_state": {"method": "r²SCAN", "program": "dft", "energy_above_hull_meV_per_atom": 27, "magnetic_order": "none"}, "notes_on_the_results": {"notes": ["Relaxing forms new Rh–Rh bonds of 2.92 Å in place of severed ones.", "It moves Rh atoms by up to 1.2 Å, so the values are of a face that has rearranged, and may no longer end as it was cut.", "The cut breaks 22.0 La–La (3.60 to 4.01 Å), 20.3 La–Rh (3.06 to 3.42 Å) and 3.4 Rh–Rh (2.76 to 3.09 Å) bonds per nm², for the two new faces together."]}, "run_times": {"this_property": ["The learned potential PET-OMat, first guess at the structure, which DFT may not use (36 atoms): 13 s on 4 vCPUs (AMD EPYC).", "The learned potential PET-OMat, screening and relaxations of candidate slabs, 4 runs (at most 112 atoms): from 96 s (1 face) to 11 min (12 faces) on 16 vCPUs, summing to 17 min.", "r²SCAN relaxation in a fixed cell, 3 runs (cell with vacuum): from 66 s (36 atoms, 25 k-points, 5 steps) to 4.0 min (72 atoms, 15 k-points, 8 steps) on 16 vCPUs (AMD EPYC), summing to 8.3 min.", "r²SCAN single point, 6 runs: from 42 s (36 atoms, 56 k-points, cell with vacuum) to 4.1 min (72 atoms, 28 k-points, cell with vacuum) on 16 vCPUs, summing to 13 min.", "Together these used 10 vCPU-hours.", "These runs were for 3 cuts of its faces together."]}}